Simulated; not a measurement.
{"formula": "RbPd(SO4)2", "space_group": "P-1", "property": "refractive index and optical absorption", "method": {"name": "r²SCAN by independent particles, moved to HSE06's gap, without excitons, local fields, phonons or spin–orbit coupling", "program": "dft", "known_error": "We have no test on magnets, and in our tests on 54 other crystals with direct gaps over 1.2 eV, it missed the refractive index measured below the gap by 3% on average."}, "notes": ["The onsets share the error of HSE06's gap. In our one test on a magnet of a 4d or 5d metal HSE06's gap was about 2 eV wider than the measured one, and in 44 magnetic insulators of 3d metals it missed by 0.7 eV on average.", "Coordinates of k are in the reciprocal axes of the conventional cell.", "The remaining notes are on the crystal's structure and ground state.", "r²SCAN can choose the wrong magnetic order, or give one to a crystal that really has none."], "caution": "Some of these results are doubtful; see the notes after them.", "structure": {"cell": {"a": 4.187, "b": 5.014, "c": 8.917, "alpha": 77.16, "beta": 88.89, "gamma": 74.88}, "sites": [["Rb", "1a", 0, 0, 0], ["Pd", "1g", 0, 0.5, 0.5], ["S", "2i", 0.4562, 0.6221, 0.7343], ["O", "2i", 0.2169, 0.7323, 0.5942], ["O", "2i", 0.2383, 0.5856, 0.3108], ["O", "2i", 0.3206, 0.4573, 0.8612], ["O", "2i", 0.4582, 0.1341, 0.2348]], "relaxed_in": "r²SCAN", "starting_structure": "a calculated one from the Alexandria database"}, "values": {"refractive_index_at_long_wavelengths": 2.37, "electronic_permittivity": 5.89, "refractive_index_at_589_nm": 1.57, "refractive_index_at_589_nm_by_polarisation": {"along a": 0.51, "at 29° from b": 1.58, "at 13° from c": 2.66}, "birefringence_at_long_wavelengths": 1.255, "birefringence_at_589_nm": 2.149, "abbe_number": null, "onset_of_direct_absorption_at_1_per_μm_eV": 1.22, "onset_above_band_gap_eV": 0.03, "onset_of_direct_absorption_at_10_per_μm_eV": 1.24, "direct_absorption_at_589_nm_per_μm": 22, "efficiency_of_an_ideal_solar_cell_0.5_μm_thick_by_direct_absorption_percent": 30.9}, "ground_state": {"method": "r²SCAN", "program": "dft", "energy_above_hull_meV_per_atom": 37, "magnetic_order": "ferromagnetic", "kind_of_order_is_decided_in_this_method": false}, "notes_on_the_results": {"notes": ["Every transition is moved up by 0.99 eV, which makes the least direct gap 1.22 eV, as in HSE06. The band gap in HSE06 is 1.19 eV, and without phonons nothing is absorbed between the two.", "The transition across r²SCAN's least direct gap, at a point near k = (0.28, 0.14, −0.4), is weak: its Kane energy 2|p|²/m is 0.10 eV, as a mean over polarisations. The first transition at that point whose mean Kane energy is 1 eV or more lies 2.97 eV higher. But absorption is strong just above that gap, so the transition across the least direct gap doesn't describe the edge.", "Some polarisation reaches 1 per μm at 1.22 eV, and at 1.64 eV all of them do, a spread of 0.41 eV. The first polarisation lies along a and the last at 38° from b, 76° apart.", "Up to 8 eV, the mean ε₂, smoothed by 0.1 eV, has 8 peaks, of which the lowest in energy and the most prominent are 11 at 1.3 eV, 6.3 at 1.8 eV, 5.6 at 4.3 eV and 2.6 at 5.9 eV.", "Light of 589 nm lies above the direct gap, so the index there is the real part of a complex one, which we haven't tested and which can change fast with the wavelength. The mean index doesn't rise from 656 nm to 486, where it is 1.73 and 1.36, so it has no Abbe number.", "The mean indices, the absorption, its onsets and the efficiency are from n and k averaged over the three principal polarisations, whose permittivities are the eigenvalues of the complex tensor. The electronic permittivity is the mean of those eigenvalues in the static limit, and so needn't be the mean index squared. At 589 nm the three polarisations have indices of 0.50, 1.58 and 2.64, and coefficients 4πk/λ of 37, 1.6 and 27 per μm. The principal polarisations aren't all linear here, so their indices differ from those of linear ones, which give the birefringence. The onsets that are given for single polarisations are for linear ones, which needn't be these. Where the polarisations differ much, a real film or powder can be far from their mean, depending on its grains' size and orientation. For the first polarisation, ε₁ is negative, and a flat face would reflect 63% of the light, so the coefficient says how fast light dies away inside the crystal, and not how much of a beam is absorbed. Strong transitions at lower photon energies push at least one polarisation's ε₁ near or below zero there. Local fields and those transitions' lifetimes would move and weaken that resonance, so the values at this wavelength are only rough.", "Sunlight (AM1.5G) offers 40.6 mA/cm² above the band gap of 1.19 eV, of which a film 500 nm thick on a mirror, with no reflection at its front, absorbs 37.7. With only the radiative loss of a perfect absorber with that gap, a film's efficiency would be 30.9%. That is as uncertain as the absorption near the edge.", "At photon energies where a polarisation has a negative ε₁ and an ε₂ under 0.05, it reflects light and hardly absorbs it, so its k counts as zero in the absorption, the onsets and the efficiency.", "The shift exceeds the gap that it corrects, so the strength of the absorption near the edge is uncertain. Where that absorption is strong, the index is uncertain too, even at long wavelengths. In a magnet one shift for all transitions is crude, and those within an ion's own shell, which colour many such crystals, are missing.", "HSE06 can hold up moments and open a false gap in a compound of a 4d or 5d metal that is really a metal, as many ruthenates and molybdates are.", "The remaining notes are on the crystal's structure and ground state.", "The crystal lies 37 meV per atom above another structure of this formula, one from OQMD in space group P-1 too but with its atoms arranged differently.", "The magnetic order is undecided, since the lowest states are too close to rank with confidence.", "Without a U, the gap in r²SCAN of a compound with moments on an open d shell can be several times too narrow."]}, "run_times": {"this_property": ["HSE06 single point with band energies (12 atoms, 40 k-points, bands at 9 k-points, spin-polarised): 27 s on 16 vCPUs (AMD EPYC).", "r²SCAN single point with independent-particle optics (12 atoms, 224 k-points, 112-point k-mesh for the optics, 87 bands, k·p interpolation between the k-points, spin-polarised): 46 s on 16 vCPUs (Intel Xeon).", "r²SCAN single point with independent-particle optics (12 atoms, 224 k-points, 1 k-point for the optics, 20 empty bands, spin-polarised): 35 s on 16 vCPUs (Intel Xeon).", "Together these used 29 vCPU-minutes."]}}